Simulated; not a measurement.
{"formula": "Cu4Ga3AlSe8", "space_group": "P1", "property": "second-order optical susceptibility", "method": {"name": "r²SCAN perturbation theory to third order, for the electrons at low frequency with the ions held", "program": "The DFT code, with our own scripts for the figures over directions", "known_error": "In our tests on CdTe, ZnGeP₂, GaAs and ZnO, whose gaps in r²SCAN are under 1.5 eV, the largest entries were 1.2, 1.2, 1.35 and 3.2 times those measured with infrared light (ZnO's by Zu et al., arXiv:2304.14532), and a smaller entry was far rougher."}, "notes": ["The response has local fields but no excitons, and keeps r²SCAN's own gap, which is about 0.8 eV on its k-mesh, though a mesh can miss the band edges.", "d is half of χ⁽²⁾, in Voigt's notation with x along a and y in the plane of a and b. Symmetry, and Kleinman's at low frequency, gives the entries that aren't listed, and all change sign in the inverted crystal.", "A powder's d is Kurtz and Perry's root mean square over orientations, which ignores phase matching. The largest d is a size, without its sign.", "Copper's filled 3d levels lie too high in r²SCAN, which often makes the gap far too narrow, so the electrons' response may be several times too large.", "The remaining notes are on the crystal's structure and ground state.", "r²SCAN puts Cu's and Ag's filled d levels too high, so such a compound's gap is typically 0.6 to 1.1 eV too narrow, and can close."], "values": {"powder_d_pm_per_V": 39.3, "largest_d_with_pump_and_harmonic_polarised_alike_pm_per_V": 54.8, "light_polarised_for_that_d": "at θ = 75° from z and φ = 55° from x", "d_pm_per_V": {"d12": -38.4, "d13": 37.2, "d14": -26.9, "d16": 3.13, "d33": 2.92, "d22": -2.64, "d32": -2.22, "d31": -1.59, "d23": -1.12, "d11": -0.57}, "refractive_indices_for_light_polarised": {"at θ = 83° from z and φ = −175° from x": 2.959, "at θ = 22° from z and φ = 77° from x": 2.959, "at θ = 70° from z and φ = −83° from x": 2.968}, "miller_ratio_pm_per_V": 0.084}, "structure": {"cell": {"a": 5.605, "b": 6.813, "c": 10.452, "alpha": 89.42, "beta": 74.45, "gamma": 65.71}, "sites": [["Cu", "1a", 0, 0, 0], ["Cu", "1a", 0.1232, 0.1251, 0.6245], ["Cu", "1a", 0.4986, 0.4992, 0.4999], ["Cu", "1a", 0.6257, 0.624, 0.1252], ["Ga", "1a", 0.3736, 0.3749, 0.8749], ["Ga", "1a", 0.7487, 0.7499, 0.7501], ["Ga", "1a", 0.8751, 0.8743, 0.3748], ["Al", "1a", 0.2499, 0.2493, 0.2497], ["Se", "1a", 0.0655, 0.812, 0.5624], ["Se", "1a", 0.1893, 0.9377, 0.1865], ["Se", "1a", 0.3076, 0.0626, 0.812], ["Se", "1a", 0.435, 0.1882, 0.4369], ["Se", "1a", 0.5621, 0.3117, 0.0637], ["Se", "1a", 0.688, 0.4356, 0.6857], ["Se", "1a", 0.8131, 0.5594, 0.3124], ["Se", "1a", 0.9346, 0.6895, 0.9395]], "relaxed_in": "r²SCAN", "starting_structure": "a guess, made by putting other elements into another crystal's structure, and relaxing or resizing it with learned potentials"}, "ground_state": {"method": "r²SCAN", "program": "dft", "energy_above_hull_meV_per_atom": 1, "magnetic_order": "none"}, "notes_on_the_results": {"notes": ["Miller's ratio is the powder's d over the cube of the mean linear susceptibility. The run bounds its own numerical error at 0.02 pm/V in an entry of d."]}, "run_times": {"this_property": ["r²SCAN DFPT Raman tensors and χ⁽²⁾ with their ground state (16 atoms, 48 k-points, 192-point k-mesh for the density and further k-points of its own for the field's response): 88 min on 16 vCPUs (AMD EPYC)."]}}